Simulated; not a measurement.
{"material": "amorphous Si₄O₅N₂", "defect": "B in place of Si", "method": "These results are calculated by density functional theory, in the hybrid HSE06 unless a key names another functional. The film is modelled by 6 periodic cells, with no surface, which were chosen from 32 for a low energy, a wide gap and few dangling bonds. First learned NEP potentials quenched them from the melt at about 4 K/ps and a chosen density, with springs against gas molecules, and the learned PET-MAD-S 1.6 annealed those. r²SCAN then aged each by keeping whichever of over 100 local disturbances lowered it, and r²SCAN+rVV10 relaxed it to zero stress. Plain r²SCAN then relaxed its atoms once more. Each site is a random Si atom of a cell. The film only relaxes about the defect, and isn't melted or annealed with it, so an impurity that was there during growth may be bonded otherwise. Our plane-wave PAW DFT code relaxed each charge at fixed volume and spin, first in r²SCAN (500 eV) from distorted starts and from the neighbouring charges' structures, and then in HSE06 (450 eV) from the best of those, at the k-point (¼, ¼, ¼), with Γ too for the band edges. Spin–orbit coupling and zero-point motion are left out. Charged cells have Kumagai and Oba's correction, and vertical levels that of Gake et al., both in our own code, with the film's dielectric constants from perturbation theory in r²SCAN, at Γ in one to three of its cells.", "known_error": "In our tests, mostly on vacancies, H and main-group guests in oxides and nitrides, a site's thermodynamic level in HSE06 moved by 0.05 eV in VASP at the same structures (root mean square), by 0.2 in a cell four times as large, and by 0.2 with 60% more starts, which moved a mean of six sites by 0.1. Most hardly moved, and a few by 1 eV or more. Those starts moved HSE06's vertical levels by 0.4 eV, and formation energies in both HSE06 and r²SCAN by 0.2, apart from two sites in Si₃N₄. Where we compared them, HSE06's gaps of such cells lay from about 1.5 eV under measured ones (SiO₂ and AlN) to about 1 over (Nb₂O₅), so whether a level near an edge is in a real film's gap isn't settled.", "check_against_measurements": "We found no measured level of an identified defect in an amorphous nitride. In HSE06, eleven vertical levels in amorphous oxides were 0.9 eV from measured absorption, photoemission and detrapping energies (root mean square), which misses our bar of 0.6, though an absorption also has the attraction that these leave out. The error in a change was 1.2 eV, against 2.1 for predicting none. HSE06's thermodynamic levels in two silicate glasses failed against redox potentials in melts: under 80% of pairs were in order, and changes were worse than predicting none. A melt compensates each charge and these cells don't, and the errors follow the defect's charge, by about 1 eV for each unit.", "warnings": ["Some of these results are doubtful; see the notes after them."], "definitions": "A level is the Fermi level at which two relaxed charges are equal in energy, whatever barrier lies between them. A vertical level keeps the atoms of its first charge, and has no attraction between electron and hole. Each method's edges are its own highest filled and lowest empty levels of the same cell with nothing added. They can be tail states, and they and the film's own traps can lie on the miscoordinated atoms that a fast quench leaves. U is the level at which a charge gains an electron less that at which it loses one. It is given only at sites where every carrier is on or beside the defect, and the spin on the B changes in both steps with no bond between anions made or broken, so its mean needn't be the difference of the mean levels. A carrier counts as spread if under about half of it lies in a sphere of 15 atoms' volume. So small a cell can't hold a shallow, hydrogen-like state. A state with no unpaired electron is spin-restricted. Each method has its own state of each charge, which is the lowest that it found, except that one with a spread carrier has to be 0.7 eV lower to count, and one with a carrier trapped elsewhere 0.5 eV. Charges that weren't tried can be lower, as the film itself can trap further carriers. A bond is any contact within 0.45 Å of the covalent radii's sum that no third atom bridges at over 80°. Formation energies have the Fermi level at the method's own valence edge, and exchange atoms with α-rhombohedral B and Si. They leave out what the glass itself gained, where undoing the defect shows a gain. If the B held all the change, its formal valence would be the charge plus 4. An atom's spin or share is that in its Voronoi cell.", "charges_tried": ["0", "−1"], "site": "5 of 6", "place_angstrom": [8.53, 6.79, 10.74], "bonds_of_the_Si_that_was_there_in_r2scan": "N at 1.63, O at 1.67, O at 1.68, N at 1.84 Å", "the_host_cells_atoms_by_number_of_bonds_in_r2scan": {"N": {"2": 1, "3": 19}, "O": {"2": 49, "3": 1}, "Si": {"4": 40}}, "structure_before_relaxing_made_from_the_r2scan_host": {"lattice_angstrom": [[11.436, -0.091, 0.064], [-0.092, 11.406, 0.148], [0.065, 0.148, 11.152]], "positions_angstrom": {"N1": [10.45, 8.49, 7.92], "N2": [9.74, 11.21, 1.17], "N3": [2.96, 6.52, 1.05], "N4": [5.6, 7.33, 1.32], "N5": [2.16, 5.39, 9.82], "N6": [3.51, 3.82, 0.92], "N7": [4.33, 5.38, 3.16], "N8": [11.22, 1.05, 9.98], "N9": [2.45, 9.31, 1.1], "N10": [0.33, 5.61, 5.06], "N11": [7.03, 7.51, 9.93], "N12": [4.31, 1.19, 1.29], "N13": [8.2, 6.93, 7.5], "N14": [7.2, 0.73, 1.1], "N15": [5.28, 9.98, 1.99], "N16": [6.26, 11.31, 6.02], "N17": [2.19, 2.65, 9.19], "N18": [9.1, 6.66, 4.91], "N19": [1.09, 6.95, 7.54], "N20": [9.8, 6.37, 9.81], "O21": [4.19, 5.6, 5.84], "O22": [6.23, 3.07, 0.58], "O23": [2.22, 8.06, 9.94], "O24": [4.86, 5.73, 10.52], "O25": [0.94, 4.33, 7.57], "O26": [7.29, 8.11, 3.23], "O27": [6.69, 2.39, 7.07], "O28": [11.41, 8.08, 5.4], "O29": [8.11, 5.45, 2.86], "O30": [5.93, 6.0, 7.82], "O31": [3.61, 6.83, 8.09], "O32": [10.62, 11.05, 7.28], "O33": [7.74, 1.95, 4.75], "O34": [1.38, 9.65, 6.94], "O35": [5.77, 0.77, 3.4], "O36": [5.89, 3.79, 4.95], "O37": [8.21, 4.31, 6.11], "O38": [3.22, 10.98, 3.24], "O39": [0.96, 0.05, 1.4], "O40": [11.27, 3.72, 9.96], "O41": [10.38, 4.05, 3.48], "O42": [2.35, 0.18, 10.29], "O43": [8.47, 3.08, 1.95], "O44": [10.83, 7.11, 2.96], "O45": [11.01, 2.24, 1.1], "O46": [3.73, 8.16, 3.11], "O47": [1.71, 4.38, 3.02], "O48": [0.44, 7.33, 0.61], "O49": [10.23, 5.76, 7.17], "O50": [0.22, 10.03, 10.8], "O51": [4.71, 2.51, 9.94], "O52": [1.6, 0.58, 7.84], "O53": [6.08, 8.7, 7.55], "O54": [3.87, 2.71, 3.37], "O55": [4.31, 1.54, 7.54], "O56": [10.2, 5.16, 1.26], "O57": [7.99, 11.05, 3.52], "O58": [0.58, 2.87, 4.9], "O59": [8.27, 10.01, 7.29], "O60": [7.67, 9.54, 1.24], "O61": [1.11, 0.33, 5.26], "O62": [4.05, 4.14, 7.96], "O63": [9.16, 7.47, 0.86], "O64": [9.38, 10.39, 9.61], "O65": [6.46, 6.28, 4.73], "O66": [7.49, 5.68, 11.44], "O67": [6.15, 11.28, 8.44], "O68": [10.83, 0.9, 3.4], "O69": [8.9, 2.52, 10.7], "O70": [1.83, 1.58, 3.05], "Si71": [0.71, 1.43, 4.19], "Si72": [5.82, 1.01, 7.18], "Si73": [3.29, 4.06, 2.65], "Si74": [7.16, 3.13, 5.7], "Si75": [1.98, 7.77, 0.42], "Si76": [6.14, 6.56, 11.08], "Si77": [6.46, 8.71, 1.93], "Si78": [10.53, 6.76, 1.38], "Si79": [0.43, 4.24, 4.03], "Si80": [8.2, 10.95, 1.85], "Si81": [5.21, 5.24, 4.64], "Si82": [10.77, 6.86, 4.54], "Si83": [9.67, 10.0, 8.05], "Si84": [0.43, 5.59, 6.76], "Si85": [7.76, 6.69, 3.84], "Si86": [3.83, 2.69, 8.61], "Si87": [10.4, 10.98, 10.72], "Si88": [9.7, 7.01, 8.34], "Si89": [2.21, 6.85, 8.86], "Si90": [10.54, 2.49, 10.7], "Si91": [0.77, 11.15, 6.87], "Si92": [4.67, 2.62, 0.38], "Si93": [5.69, 0.29, 1.81], "Si94": [3.62, 9.64, 2.38], "Si95": [8.71, 5.83, 6.33], "Si96": [0.4, 8.38, 6.9], "Si97": [3.38, 1.22, 2.77], "Si98": [1.27, 4.06, 9.17], "Si99": [7.68, 2.35, 0.74], "Si100": [6.68, 10.19, 7.3], "Si101": [4.44, 5.62, 7.44], "Si102": [7.05, 0.5, 4.37], "Si103": [6.75, 7.35, 8.24], "Si104": [4.18, 6.84, 2.22], "Si105": [1.48, 10.52, 0.4], "Si106": [1.43, 1.13, 9.33], "Si107": [9.27, 4.42, 2.36], "Si108": [3.35, 5.38, 11.11], "Si109": [11.04, 0.76, 1.8], "B110": [8.53, 6.79, 10.74]}}, "gap_in_hse06_ev": 5.08, "gap_in_r2scan_ev": 4.14, "levels": [{"charges": "0/−1", "above_valence_edge_in_hse06_ev": 1.82, "below_conduction_edge_in_hse06_ev": 3.26, "above_valence_edge_in_r2scan_ev": 1.17, "notes_on_hse06": ["Here the spin changes on the atoms beside the B, and hardly on the B itself."]}], "vertical_levels": [{"from_charge": "0", "to_charge": "−1", "above_valence_edge_in_hse06_ev": 3.14, "below_conduction_edge_in_hse06_ev": 1.94}, {"from_charge": "−1", "to_charge": "0", "above_valence_edge_in_hse06_ev": 0.63, "below_conduction_edge_in_hse06_ev": 4.45}], "states_in_hse06": [{"charge": "0", "unpaired_electrons": 1, "carriers": "on or beside the defect", "lowest_of_the_charges_tried_at_fermi_levels": "below 1.82 eV", "formation_energy_in_r2scan_ev": 1.59, "bonds_of_the_added_B": "O at 1.37, O at 1.38, N at 1.42 Å", "atoms_with_most_spin": [{"atom": "N20", "spin": 0.84, "from_the_added_atom_angstrom": 1.4, "bonds": "B at 1.42, Si at 1.70 Å"}], "other_minima": [{"uncorrected_energy_over_this_in_hse06_ev": 0.22, "unpaired_electrons": 1}], "unpaired_electrons_tried_in_either_method": [1], "starts": {"HSE06": 3, "r²SCAN": 10}, "largest_force_ev_per_angstrom": 0.011, "relaxed_positions_of_atoms_that_moved_over_0.15_angstrom": {"N1": [9.85, 8.55, 8.33], "N2": [9.79, 11.35, 1.36], "N3": [3.11, 6.58, 0.87], "N4": [5.75, 7.4, 1.1], "N6": [3.57, 3.88, 0.75], "N7": [4.38, 5.4, 2.96], "N11": [6.98, 7.64, 9.44], "N13": [7.99, 6.74, 7.38], "N15": [5.39, 9.97, 1.81], "N16": [5.99, 11.31, 5.92], "N18": [9.03, 6.45, 4.91], "N19": [0.59, 6.9, 7.82], "N20": [9.51, 6.33, 9.9], "O21": [3.92, 5.58, 5.58], "O24": [5.02, 5.83, 10.35], "O27": [6.43, 2.29, 7.05], "O28": [10.93, 8.03, 5.76], "O30": [5.57, 6.0, 7.56], "O31": [3.2, 6.81, 7.77], "O32": [10.28, 11.14, 7.52], "O33": [7.48, 1.94, 4.7], "O34": [0.82, 9.57, 7.31], "O35": [5.55, 0.77, 3.28], "O36": [5.63, 3.75, 4.96], "O37": [7.94, 4.2, 6.1], "O38": [3.34, 10.89, 3.09], "O39": [1.09, 0.23, 1.44], "O44": [10.87, 7.18, 3.13], "O46": [3.92, 8.13, 2.94], "O48": [0.54, 7.28, 0.74], "O49": [10.05, 5.19, 7.12], "O50": [0.14, 10.1, 10.98], "O51": [4.73, 2.59, 9.8], "O52": [1.39, 0.59, 7.88], "O53": [5.87, 8.64, 7.08], "O54": [3.96, 2.79, 3.11], "O55": [4.03, 1.56, 7.44], "O56": [10.34, 5.13, 1.41], "O57": [7.82, 11.07, 3.57], "O58": [0.74, 2.92, 5.01], "O59": [7.92, 10.18, 7.55], "O60": [7.87, 9.56, 1.33], "O61": [0.76, 0.22, 5.44], "O62": [3.84, 4.14, 7.8], "O63": [9.31, 7.29, 0.9], "O64": [9.17, 10.62, 9.9], "O66": [7.65, 5.91, 11.28], "O67": [5.63, 11.14, 8.31], "O68": [11.03, 1.1, 3.45], "O70": [2.2, 1.35, 3.58], "Si71": [0.85, 1.42, 4.4], "Si72": [5.5, 0.96, 7.1], "Si73": [3.3, 4.11, 2.47], "Si74": [6.89, 3.08, 5.7], "Si76": [6.32, 6.74, 10.79], "Si78": [10.68, 6.72, 1.58], "Si81": [5.08, 5.22, 4.51], "Si82": [10.68, 6.82, 4.7], "Si83": [9.29, 10.16, 8.34], "Si84": [0.19, 5.51, 6.87], "Si87": [10.36, 11.09, 10.89], "Si88": [8.69, 7.34, 8.8], "Si89": [1.98, 6.86, 8.82], "Si91": [0.41, 11.11, 7.07], "Si93": [5.7, 0.27, 1.62], "Si94": [3.74, 9.6, 2.23], "Si95": [8.69, 5.61, 6.36], "Si96": [-0.19, 8.31, 7.29], "Si97": [3.64, 1.17, 2.83], "Si100": [6.36, 10.17, 7.19], "Si101": [4.08, 5.6, 7.19], "Si102": [6.82, 0.51, 4.33], "Si103": [6.46, 7.29, 7.82], "Si104": [4.35, 6.85, 2.02], "Si108": [3.5, 5.45, 10.94], "Si109": [11.14, 0.92, 1.87], "B110": [8.87, 6.53, 11.15]}}, {"charge": "−1", "unpaired_electrons": 0, "lowest_of_the_charges_tried_at_fermi_levels": "above 1.82 eV", "formation_energy_in_r2scan_ev": 2.76, "correction_included_in_hse06_ev": 0.41, "bonds_of_the_added_B": "N at 1.38, O at 1.39, O at 1.44 Å", "unpaired_electrons_tried_in_either_method": [0], "starts": {"HSE06": 1, "r²SCAN": 8}, "largest_force_ev_per_angstrom": 0.018, "relaxed_positions_of_atoms_that_moved_over_0.15_angstrom": {"N1": [10.3, 8.5, 7.98], "N10": [0.25, 5.55, 5.17], "N11": [6.25, 7.89, 9.6], "N13": [8.06, 6.91, 7.61], "N19": [0.97, 6.94, 7.64], "N20": [9.72, 6.57, 10.01], "O21": [4.02, 5.54, 5.7], "O30": [5.83, 6.01, 7.49], "O31": [3.51, 6.8, 7.98], "O34": [1.27, 9.61, 7.03], "O49": [10.1, 5.77, 7.31], "O53": [6.03, 8.69, 7.03], "O56": [10.33, 5.09, 1.35], "O63": [9.18, 7.31, 1.02], "O66": [7.57, 6.1, 11.14], "O67": [5.99, 11.19, 8.32], "Si76": [6.13, 6.82, 10.83], "Si84": [0.29, 5.58, 6.87], "Si88": [9.5, 7.05, 8.51], "Si96": [0.27, 8.36, 7.0], "Si100": [6.59, 10.18, 7.14], "Si101": [4.31, 5.6, 7.29], "Si103": [6.48, 7.43, 8.06], "B110": [8.81, 6.71, 11.03]}}], "notes_on_the_results": {"warnings": ["HSE06 often shares a hole between two O in silica, as at five of our six sites of Al there, where spin resonance finds it on one."]}}